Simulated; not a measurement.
{"formula": "DyMn2O5", "space_group": "Pbam", "property": "surface energy and band edges", "of": {"face": "(1 0 0)", "terminations": ["O, with O at 0.10 Å and Dy at 0.19 Å beneath it as cut", "2 O, with Dy at 0.15 Å beneath it as cut"]}, "method": {"name": "r²SCAN+U (U = 1.7 eV on Mn) on a slab, with HSE06 for the band edges that are marked so", "program": "our DFT code", "known_error": "Magnets with a gap are untested, and on ten faces of other crystals ionisation energies were on average 0.8 eV too low in r²SCAN and 0.4 eV off in HSE06, and up to 1.7 and 1.1 too low. No slab in those tests had a U."}, "notes": ["The slab was started in the crystal's magnetic order, and no other was tried at the face.", "The moments are sizes, for each element's outermost atoms, however deep those lie. Each is within a sphere whose radius is about 0.4 of its atom's shortest bond, so a change in that bond at the face changes the value by that alone.", "The cut breaks 12.4 Dy–O (2.34 to 2.41 Å) and 4.1 Mn–O (2.02 to 2.03 Å) bonds per nm², for the two new faces together.", "The slab's two sides differ, so its energy and stress are their means, and any pair of numbers is in the order of the terminations.", "In the slab's middle, the orbitals that have a U started from the crystal's own filling. Near its faces they went on from a thinner slab's, which had started from that too. The free atoms were slightly shaken. The outer ions' other fillings weren't searched, and one may lie lower.", "The band edges leave out the 4f levels of Dy, which may really lie in the gap and set the ionisation energy or the affinity.", "The slab is bare and stoichiometric. A learned potential (PET-OMat) chose its cut and starting positions, from which r²SCAN+U relaxed it, with its middle held. A reconstruction may have been missed.", "The remaining notes are on the crystal's structure and ground state.", "Dy is calculated as trivalent, with its 4f electrons held in the core, so their moment and levels are left out. Its PAW file is pslibrary's, regenerated with an added f projector that was set by agreement with VASP.", "In our tests on oxides, the gap in r²SCAN with a U missed measured ones by 0.5 eV on average, and was about as often too wide as too narrow.", "r²SCAN+U can choose the wrong magnetic order, or give one to a crystal that really has none."], "caution": "Some of these results are doubtful; see the notes after them.", "values": {"mean_surface_energy_J_per_m2": 1.24, "ionisation_energy_eV": [5.79, 5.65], "electron_affinity_eV": [4.03, 3.89], "ionisation_energy_hse06_eV": [6.5, 6.42], "electron_affinity_hse06_eV": [3.42, 3.34], "mean_tensile_surface_stress_averaged_over_directions_N_per_m": -1.3, "outer_atoms_move_out_from_slab_middle_A": [{"O": -0.07}, {"O": -0.06}], "moment_within_spheres_of_topmost_atoms_μB": [{"Mn": 3.17}, {"Mn": 3.17}], "their_moment_within_spheres_in_the_crystal_μB": [{"Mn": 3.26}, {"Mn": 3.27}]}, "structure": {"cell": {"a": 7.243, "b": 8.485, "c": 5.684}, "sites": [["Dy", "4g", 0.1369, 0.3287, 0], ["Mn", "4e", 0, 0, 0.2546], ["Mn", "4h", 0.0869, 0.6509, 0.5], ["O", "4f", 0, 0.5, 0.271], ["O", "4g", 0.163, 0.056, 0], ["O", "4h", 0.1513, 0.0676, 0.5], ["O", "8i", 0.1055, 0.7939, 0.2423]], "relaxed_in": "r²SCAN+U (U = 1.7 eV on Mn)", "starting_structure": "a calculated one from the Materials Project", "slab": {"atoms": 192, "thickness_A": 21.7, "surface_cell": {"a": 5.68, "b": 16.97, "gamma": 90.0}}}, "ground_state": {"method": "r²SCAN+U", "program": "our DFT code", "energy_above_hull_meV_per_atom": 0, "magnetic_order_without_4f_moments": "antiferromagnetic"}, "notes_on_the_results": {"notes": ["In HSE06 the crystal and the slab may have their open shells in different states, so its band edges are less sure."]}, "run_times": {"this_property": ["The learned potential PET-OMat, first guess at the structure, which DFT may not use (64 atoms): 19 s on 4 vCPUs (AMD EPYC).", "The learned potential PET-OMat, screening and relaxations of candidate slabs, 5 runs: from 12 s (at most 96 atoms) to 10 min (at most 200 atoms, 8 faces) on 16 vCPUs, summing to 17 min.", "Our DFT code, r²SCAN+U relaxation in a fixed cell, 13 runs (spin-polarised): from 2.0 min (128 atoms, 3 k-points, cell with vacuum, 6 steps) to 34 min (192 atoms, 4 k-points, cell with vacuum, 7 steps) on 16 vCPUs, summing to 2.1 h.", "Our DFT code, r²SCAN+U single point, 24 runs (spin-polarised): from 20 s (64 atoms, 24 k-points) to 22 min (192 atoms, 10 k-points, cell with vacuum) on 16 vCPUs, summing to 2.5 h.", "Our DFT code, r²SCAN+U single point, 5 runs (spin-polarised, cell with vacuum): from 15 min (128 atoms, 80 k-points) to 63 min (192 atoms, 30 k-points) on 32 vCPUs, summing to 2.8 h.", "Our DFT code, r²SCAN+U single point with band energies, 5 runs (spin-polarised): from 29 s (64 atoms, 12 k-points, bands at 1 k-point) to 34 min (128 atoms, 20 k-points, bands at 29 k-points, cell with vacuum) on 16 vCPUs, summing to 96 min.", "Our DFT code, HSE06 single point with band energies (64 atoms, 8 k-points, bands at 3 k-points, spin-polarised): 29 min on 32 vCPUs (Intel Xeon).", "Our DFT code, HSE06 single point, 3 runs (128 atoms, 3 k-points, spin-polarised, cell with vacuum): 98 min to 7.8 h each on 32 vCPUs, summing to 15 h.", "Our DFT code, HSE06 single point, unfinished (64 atoms, 9 k-points, spin-polarised, cell with vacuum): 20 h on 16 vCPUs (Intel Xeon).", "Together these used 1023 vCPU-hours.", "These runs were for 6 cuts of its faces together."]}}